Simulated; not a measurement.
{"formula": "CsAl(SO4)2", "space_group": "P-3m1", "property": "Seebeck coefficient against doping and temperature", "of": {"carriers": "electrons"}, "method": {"name": "Boltzmann equation at a constant relaxation time, on r²SCAN's bands with spin–orbit coupling", "program": "The DFT code and BoltzTraP2 26.3.1", "known_error": "In our only tests with gaps over 1 eV in r²SCAN, on three oxides and TiCoSb, whose gaps reach 2.2 eV, it fell short of all 14 measured coefficients, typically by a third. Our checks add no k-points between the lines that a note describes, so a value can occasionally be off by several times what they show, above all where many bands cross near an edge, as in a supercell."}, "notes": ["Each mass is that of one parabolic band with as many electrons and the same conductivity or Seebeck coefficient.", "The values without an axis are for grains of all orientations side by side.", "While one sign of carrier conducts, the coefficient depends on how the relaxation time changes with energy, and not on its length. The second set of values has scattering in proportion to the density of states, which in doped crystals missed measurements by more, nearly always falling short, and sometimes had the wrong sign.", "The highest power factor is sought among the dopings of 10¹⁷ to 10²¹ per cm³ that give the coefficient the carriers' own sign, and leave the Fermi level within 0.5 eV of the gap.", "Doping only moves the Fermi level in the static crystal's bands, which is crude at 10²¹ per cm³. Phonon drag and polarons are left out, and whether the crystal can be so doped or so heated isn't calculated.", "The remaining notes are on the crystal's structure and ground state.", "The gap in r²SCAN is typically 20 to 30% too narrow, by our tests."], "caution": "Some of these results are doubtful; see the notes after them.", "structure": {"cell": {"a": 5.01, "c": 8.535}, "sites": [["Cs", "1a", 0, 0, 0], ["Al", "1b", 0, 0, 0.5], ["S", "2d", "1/3", "2/3", 0.3111], ["O", "2d", "1/3", "2/3", 0.1412], ["O", "6i", 0.1731, 0.8269, 0.3687]], "relaxed_in": "r²SCAN", "starting_structure": "a calculated one from the Materials Cloud three-dimensional crystals database, as copied in the data set Massive Atomic Diversity"}, "values": {"net_doping_per_cm3": [1e+18, 1e+19, 1e+20, 1e+21], "seebeck_coefficient_microvolt_per_K": {"300 K": [-408, -217, -70, null], "600 K": [-498, -302, -127, null], "900 K": [-551, -354, -170, null]}, "seebeck_coefficient_with_scattering_by_density_of_states_microvolt_per_K": {"300 K": [-364, -176, -46, null], "600 K": [-452, -257, -91, null], "900 K": [-503, -307, -127, null]}, "seebeck_coefficient_by_axis_microvolt_per_K": {"a": {"300 K": [-408, -217, -70, null], "600 K": [-498, -302, -127, null], "900 K": [-551, -354, -170, null]}, "c": {"300 K": [-408, -217, -71, null], "600 K": [-498, -302, -127, null], "900 K": [-551, -354, -169, null]}}, "conductivity_over_relaxation_time_1e18_per_ohm_m_s": {"300 K": [0.054, 0.54, 5.2, null], "600 K": [0.053, 0.53, 5.1, null], "900 K": [0.052, 0.51, 5.0, null]}, "conductivity_over_relaxation_time_by_axis_1e18_per_ohm_m_s": {"a": {"300 K": [0.056, 0.55, 5.4, null], "600 K": [0.054, 0.54, 5.3, null], "900 K": [0.053, 0.53, 5.2, null]}, "c": {"300 K": [0.051, 0.51, 4.9, null], "600 K": [0.05, 0.5, 4.8, null], "900 K": [0.049, 0.48, 4.7, null]}}, "fermi_level_above_the_conduction_band_bottom_eV": {"300 K": [-0.06, 0.01, 0.15, null], "600 K": [-0.17, -0.04, 0.13, null], "900 K": [-0.3, -0.12, 0.11, null]}, "conductivity_mass_in_electron_masses": {"300 K": [0.52, 0.52, 0.54, null], "600 K": [0.53, 0.54, 0.55, null], "900 K": [0.55, 0.55, 0.56, null]}, "seebeck_mass_in_electron_masses": {"300 K": [0.51, 0.52, 0.52, null], "600 K": [0.52, 0.52, 0.52, null], "900 K": [0.52, 0.52, 0.53, null]}, "highest_power_factor_over_relaxation_time_1e10_W_per_m_K2_s": {"300 K": 3.0, "600 K": 8.3, "900 K": 15}, "doping_at_that_power_factor_per_cm3": {"300 K": 3e+19, "600 K": 9e+19, "900 K": 2e+20}, "seebeck_coefficient_at_that_power_factor_microvolt_per_K": {"300 K": -131, "600 K": -132, "900 K": -135}, "gap_of_these_bands_eV": 6.4}, "ground_state": {"method": "r²SCAN", "program": "dft", "energy_above_hull_meV_per_atom": 31, "magnetic_order": "none"}, "notes_on_the_results": {"notes": ["The bands have a gap of 6.40 eV, against a gap of 6.40 eV without spin–orbit coupling.", "Within 0.3 eV of their bottom, the conduction bands have minima at Γ (one valley).", "The sums count the calculated bands' states within 1.2 eV of the band edges, with BoltzTraP2's limit on the Fermi function's argument (fd._FD_XMAX) set to 60. For the second set, our script finds the mean squared velocity at each energy in bins of 0.005 meV, on up to eight randomly shifted k-meshes.", "BoltzTraP2 interpolated the bands from 320 k-points that symmetry leaves distinct, and misses further points near the edges by about 1 meV. The crystal's lattice planes lie up to 8.5 Å apart, so each k-point near a band edge was put on a line of 12 across the zone, at right angles to those planes. As a check, the sums were repeated with lines of half as many, and with a Fourier series that is smoother from one line to the next, each time with other random shifts. That changes the given tables of Seebeck coefficients and conductivities by 3% or less, with a coefficient's size taken as at least 86 μV/K and at most 500.", "A null Seebeck coefficient at one doping is where the Fermi level would lie over 0.5 eV beyond the gap, which wasn't calculated.", "The remaining notes are on the crystal's structure and ground state.", "The crystal lies 31 meV per atom above another structure of this formula, one from OQMD in space group P-3."]}, "run_times": {"this_property": ["r²SCAN+SOC single point with band energies, 3 runs (12 atoms, 75 k-points): from 7 s (bands at 12 k-points) to 17 s (bands at 96 k-points) on 16 vCPUs (AMD EPYC), summing to 33 s.", "r²SCAN+SOC single point with band energies (12 atoms, 75 k-points, bands at 219 k-points): 56 s on 16 vCPUs (Intel Xeon).", "BoltzTraP2, band interpolation and Boltzmann transport, 3 runs (12 atoms, 8 bands): from 30 s (320 irreducible k-points) to 35 s (194 irreducible k-points) on 4 vCPUs (AMD EPYC), summing to 97 s.", "BoltzTraP2, band interpolation and search for valleys (12 atoms, 8 bands, 107 irreducible k-points): 3 s on 4 vCPUs (AMD EPYC).", "Together these used 30 vCPU-minutes."]}}